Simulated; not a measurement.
{"formula": "CsSnI3", "space_group": "Pnma", "property": "the gap's shift by zero-point motion and by warming, and its slope", "method": {"name": "the gap with temperature, starting from the crystal as relaxed in r²SCAN+rVV10", "program": "ABINIT 10.8.3; the learned potential PET-OMAD", "settings": {"functional": "PBEsol"}, "run_in": "PBEsol", "in_general": "Second-order perturbation theory (Allen, Heine and Cardona, non-adiabatic) shifts the ground state's band edges by PBEsol's or r²SCAN's harmonic phonons, corrected for long polar waves. Thermal expansion comes from a learned potential, which relaxes the crystal itself, and its effect from the ground state's method. Anharmonicity, spin–orbit coupling and excitons are omitted. PBE's zero-point shifts mostly lie within 25% of measured ones (Miglio and others, 2020), and slopes are usually too gentle. A run that names no functional takes r²SCAN where the tool allows that for the crystal, and otherwise PBEsol. In our tests on 15 crystals, r²SCAN's zero-point shifts were 40% over measured ones at the median. PBEsol's shifts are ABINIT's or Quantum ESPRESSO 7.5's, with our own pseudopotentials. r²SCAN's are VASP's, from displaced supercells. Our scripts join the sums and work out α, the expansion, supercells' force constants and, outside ABINIT, the longest waves.", "caveats": ["Two forms have this group. This is the black perovskite, and the yellow form is calculated apart."]}, "caution": "Some of these results are doubtful; see the notes after them.", "structure": {"cell": {"a": 8.816, "b": 12.326, "c": 8.381}, "sites": [["Cs", "4c", 0.07, 0.25, 0.526], ["Sn", "4a", 0, 0, 0], ["I", "4c", 0.0018, 0.25, 0.0623], ["I", "8d", 0.1992, 0.5311, 0.3055]], "relaxed_in": "r²SCAN+rVV10", "starting_structure": "a calculated one from the Materials Project"}, "values": {"zero-point_shift_of_the_gap_in_meV": null, "shift_of_the_gap_at_300_K_from_the_static_crystal's_in_meV": null, "change_of_the_gap_with_temperature_near_300_K_in_meV/K": null, "change_of_the_gap_with_temperature_near_300_K_at_a_fixed_lattice_in_meV/K": null, "zero-point_shift_of_the_gap_at_a_fixed_lattice_in_meV": null, "shift_of_the_gap_at_300_K_at_a_fixed_lattice_in_meV": null, "band_gap_at_300_K_in_eV": null, "Fröhlich_coupling_α_of_the_more_strongly_coupled_carrier": null, "electronic_permittivity_in_PBEsol": null, "static_permittivity_in_PBEsol": null, "mean_energy_of_the_polar_phonons_in_PBEsol_in_meV": null}, "notes_on_the_results": {"notes": ["The gap with temperature, by the non-adiabatic theory of Allen, Heine and Cardona in ABINIT, with PBEsol's electrons and harmonic phonons in the ground state's own cell: not settled. With harmonic phonons, Cs would move by over 0.25 Å along each axis at 300 K, which is too far for this theory. What was calculated follows, but may be far off, and counts as no value. Relaxed again in PBEsol, the atoms move by up to 0.12 Å. Between the ground state's band edges PBEsol has a gap of 0.47 eV.", "At a fixed lattice, zero-point motion moves the valence edge (at Γ) by +24 meV and the conduction edge (at Γ) by −42, and so the gap by −65. At 300 K these are −145, −9 and +136 meV.", "For comparison, the long-range field of polar phonons alone would bind a hole by 19 meV (α = 1.2, with ⟨√m⟩² = 0.064 electron masses), and an electron by 31 meV (α = 2, with ⟨√m⟩² = 0.18 electron masses). That is Fröhlich's αħω, with ε∞ = 5.1, ε₀ = 26.8 and a mean polar phonon of 16 meV.", "The phonons' mean energy is 7 meV. The atoms' root mean square displacements along one axis at 0 and 300 K are, in pm: Sn 4.6 and 14.7; I 5.7 and 21.4; Cs 6.5 and 26.6.", "The thermal expansion is left out, since in the learned potential PET-OMAD, which relaxes the structure in place of DFT, some modes change so steeply with strain that the approximation fails by 300 K, as it does near a soft mode or in a very anharmonic crystal. Taken at face value it gives a mean linear coefficient of 66.4 × 10⁻⁶/K.", "Without the expansion there are no totals. At a fixed lattice, the gap changes by +0.686 meV/K near 300 K. None of these shifts is settled.", "The phonons were calculated on one mesh, 2×2×2, and interpolated to 8×8×12, with ABINIT's correction for longer polar waves. Halving the finer mesh moves the shifts at 0 and 300 K by 56 and 44 meV, and the slope by 0.05 meV/K, so they are rough. The sum's broadening, of 20 meV, makes the polar phonons' part of the slope a tenth or two too steep. I and Cs move so far that anharmonicity, which is left out, probably matters at 300 K. Spin–orbit coupling is left out, which with I can change an edge and its shift."]}, "run_times": {"this_calculation": ["ABINIT, PBEsol DFPT Allen–Heine–Cardona gap renormalisation with its ground state, relaxation and phonons (20 atoms, 16 k-points, 2×2×2 q-mesh, 768-point interpolated q-mesh): 3.8 h on 60 vCPUs (Intel Xeon).", "The learned potential PET-OMAD, relaxation, and quasi-harmonic phonons in supercells (20-atom unit cell): 4.5 min on 4 vCPUs (AMD EPYC).", "Together these used 228 vCPU-hours."]}}